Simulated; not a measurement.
{"title": "Infrared bands before and after a step. Dissociative adsorption, on bare monoclinic HfO₂(-111): MoCl₅ dissociates at its bond to Cl", "sort": "dissociative adsorption", "process": "Steps of this sort occur in chemical vapour and atomic layer deposition. These molecules and this surface are one of many combinations that were calculated for comparison, and need not be a working process.", "equation": "MoCl₅ → MoCl₄* + Cl*", "notation": "A star marks what is bound to the surface.", "surface": "bare monoclinic HfO₂(-111)", "molecules": ["MoCl₅, molybdenum pentachloride"], "series": [{"series": "on several surfaces: MoCl₅ dissociates at its bond to Cl", "what_changes": "the surface", "here": "bare monoclinic HfO₂(-111)"}, {"series": "on bare monoclinic HfO₂(-111): MCl₅ dissociates at its bond to Cl", "what_changes": "the central atom M", "here": "Mo"}, {"series": "on bare monoclinic HfO₂(-111): a precursor of Mo dissociates at its bond to Cl", "what_changes": "the rest of the precursor", "here": "MoCl₅"}], "method": {"structures": "The slab was cut from the bulk crystal, with 3 trilayers, of which the lowest is held. Its back is bare and relaxed. The cell has r²SCAN+rVV10's own lattice constants. A learned potential (or in a few steps a rule) proposed the step's product, and r²SCAN+rVV10 in our DFT code relaxed it and the surface before the step. Lower forms may exist. The periodic cell is 11.87 by 12.09 Å at 114°, with about 10 Å of vacuum along z. For this record each method relaxed all but the 36 held atoms again, in that same cell, by our quasi-Newton optimiser on VASP's forces, to 0.015 eV/Å unless a doubt says otherwise.", "dft": "Plane-wave PAW DFT in VASP 6.6.1, with a cutoff of 520 eV, the Γ point alone, Gaussian smearing of 0.01 eV, a dipole correction, and no spin unless a note says so. A value is r²SCAN+rVV10's unless it names another method.", "vibrations": "Each method's force constants are from central differences of its forces, at ±0.03 Å, or ±0.015 Å for an H on C, N, O, F or another H. Only the atoms whose positions are listed move: the added and the reacting groups, some other groups whose bond to H the step stretches, shortens or turns, and some of the atoms that hold them. The others are held in place, and atoms that a translation of the slab relates share their constants.", "bands": "A band gathers nearby modes with one assignment, and gives their summed intensity and their mean wavenumber, weighted by the intensities of r²SCAN+rVV10's modes. Another method's modes, and those with every moving H replaced by D, are matched by overlap, and left out where that is poor. Modes under 300 cm⁻¹ aren't given, nor the slab's own, nor most that are dark because like groups move out of phase. A band's coupling is the kinetic energy that the held neighbours would have as free masses, as a share of its own. It's stated from 4%, where the band is less sure, and the band is left out from 8%, or from 30% for a ligand's own motion. Some that are given still lie among the slab's own phonons, and would mix with them.", "assignments": "Our code makes the assignments, by each bond's share of the potential energy and the bends' kinetic energies. Shares are rough for bends, and for bonds in a ring or a bridge, so a name with a share under half is unsure too. “On” lists a group's bonded neighbours, and a dash says nothing of a bond's order. Symmetric and antisymmetric compare a bridge's bonds to like atoms, and otherwise the like bonds of the atom that is named first. A skeletal bend changes the directions of the named atom's bonds to heavy atoms. Its share is scaled down above 1100 cm⁻¹, where such motion is mostly recoil. A force constant is the Cartesian one between the bond's two atoms, along the bond, and not a valence one.", "intensities": "An intensity is the usual double-harmonic one, per mole of cells, for only the named directions of the field. The normal one is from the slope of the whole cell's dipole, so it includes the slab's screening, and is that for a field in the vacuum. No in-plane one is given for a structure with spin, a gap under 0.5 eV or Born charges that failed our checks, where a band that looks weak may be strong for a field along the surface."}, "known_errors": ["Against 27 measured bands of groups on oxides and nitrides, mostly as powders or films, r²SCAN+rVV10's wavenumbers (with anharmonicity for stretches of H, and otherwise harmonic) are a median 1.5% off, or 27 cm⁻¹, with 11 too high. 25 are within 6%, and the worst is 9% off. Of 24 differences of 20 cm⁻¹ or more between like bands, 19 have the right sign, and their median error is 60%. 2 more measured bands couldn't be matched with a calculated one. 1 hadn't finished, and couldn't turn the verdict. That missed our marks, which were a median of 2.5%, nine in ten within 6%, four signs in five, and differences to 50%.", "Intensities weren't checked on surfaces. In 21 measured bands of 8 small gases, r²SCAN+rVV10's are a median 18% off, and lie between 0.7 and 1.6 times the measured ones, which are themselves unsure by 10 to 20%.", "On 10 structures, letting one more shell of atoms move moved the bands above 1200 cm⁻¹ by a median of under 0.1% (at most 0.9%), and moved or split the lower ones by a median 0.7% (at most 7.4%). The former's intensities of over 10 km/mol changed by a median of under 1% (at most 87%).", "On 10 structures, a cutoff of 800 eV with finer grids (or on a metal a finer k-mesh and semicore shells) moved the bands above 1200 cm⁻¹ by a median 0.4% (at most 0.9%), and moved or split the lower ones by a median 0.2% (at most 2.1%). The former's intensities of over 10 km/mol changed by a median 3% (at most 25%).", "Wavenumbers are unscaled, and are for this one structure at rest, with its periodic images moving in phase. Overtones, Fermi resonances, line widths, temperature, other conformers and sites, and coupling to groups that are held are all left out."], "after_the_step": {"moving_atoms": "Hf₅MoO₂Cl₅", "modes_given": "7 of 39", "bands": [{"assignment": "Mo–O stretch of O on Hf and Mo", "at": "O107", "modes": 1, "harmonic_per_cm": {"r²SCAN+rVV10": 834, "rev-vdW-DF2": 796, "PBEsol": 817}, "normal_intensity_km_per_mol": {"r²SCAN+rVV10": 57, "rev-vdW-DF2": 50, "PBEsol": 47}, "bond_Å": {"r²SCAN+rVV10": 1.746, "rev-vdW-DF2": 1.764, "PBEsol": 1.752}, "force_constant_eV_per_Å2": 32.5}, {"assignment": "antisymmetric Hf–O stretch of O on three Hf and Mo", "at": "O104", "coupling_percent": 7, "modes": 1, "harmonic_per_cm": {"r²SCAN+rVV10": 589, "rev-vdW-DF2": 567, "PBEsol": 573}, "normal_intensity_km_per_mol": {"r²SCAN+rVV10": 0.1, "rev-vdW-DF2": 0.0, "PBEsol": 0.2}, "bond_Å": {"r²SCAN+rVV10": 2.128, "rev-vdW-DF2": 2.136, "PBEsol": 2.129}, "force_constant_eV_per_Å2": 5.9}, {"assignment": "Hf–O stretch of O on three Hf and Mo", "at": "O104", "share_percent": 50, "mixed_with": "Mo–O stretch of O on three Hf and Mo (43%)", "coupling_percent": 7, "modes": 1, "harmonic_per_cm": {"r²SCAN+rVV10": 519, "rev-vdW-DF2": 503, "PBEsol": 506}, "normal_intensity_km_per_mol": {"r²SCAN+rVV10": 47, "rev-vdW-DF2": 39, "PBEsol": 42}, "bond_Å": {"r²SCAN+rVV10": 2.122, "rev-vdW-DF2": 2.13, "PBEsol": 2.124}, "force_constant_eV_per_Å2": 6.0}, {"assignment": "Mo–Cl stretch of Cl on Mo", "at": "Cl114", "share_percent": 74, "modes": 1, "harmonic_per_cm": {"r²SCAN+rVV10": 423, "rev-vdW-DF2": 411, "PBEsol": 419}, "normal_intensity_km_per_mol": {"r²SCAN+rVV10": 70, "rev-vdW-DF2": 55, "PBEsol": 55}, "bond_Å": {"r²SCAN+rVV10": 2.252, "rev-vdW-DF2": 2.258, "PBEsol": 2.246}, "force_constant_eV_per_Å2": 14.1}, {"assignment": "Hf–O stretch of O on Hf and Mo", "at": "O107", "share_percent": 70, "mixed_with": "Mo–Cl stretch of Cl on Mo (18%)", "modes": 1, "harmonic_per_cm": {"r²SCAN+rVV10": 408, "rev-vdW-DF2": 394, "PBEsol": 400}, "normal_intensity_km_per_mol": {"r²SCAN+rVV10": 1.1, "rev-vdW-DF2": 3.0, "PBEsol": 2.5}, "bond_Å": {"r²SCAN+rVV10": 2.212, "rev-vdW-DF2": 2.221, "PBEsol": 2.204}, "force_constant_eV_per_Å2": 2.5}, {"assignment": "Hf–Cl stretch of Cl on Hf", "at": "Cl111", "coupling_percent": 7, "modes": 1, "harmonic_per_cm": {"r²SCAN+rVV10": 332, "rev-vdW-DF2": 320, "PBEsol": 330}, "normal_intensity_km_per_mol": {"r²SCAN+rVV10": 16, "rev-vdW-DF2": 15, "PBEsol": 14}, "bond_Å": {"r²SCAN+rVV10": 2.397, "rev-vdW-DF2": 2.407, "PBEsol": 2.385}, "force_constant_eV_per_Å2": 10.0}, {"assignment": "antisymmetric Mo–Cl stretch of Cl on Hf and Mo", "at": "Cl110 Cl112", "share_percent": 63, "mixed_with": "skeletal bend at Mo on four Cl and two O (16%)", "coupling_percent": 7, "modes": 1, "harmonic_per_cm": {"r²SCAN+rVV10": 314, "rev-vdW-DF2": 309, "PBEsol": 313}, "normal_intensity_km_per_mol": {"r²SCAN+rVV10": 0.3, "rev-vdW-DF2": 0.2, "PBEsol": 0.2}, "bond_Å": {"r²SCAN+rVV10": 2.407, "rev-vdW-DF2": 2.406, "PBEsol": 2.391}, "force_constant_eV_per_Å2": 5.8}], "agreement": "rev-vdW-DF2's wavenumbers lie a mean 3.3% below r²SCAN+rVV10's, and it agrees on the order of 10 of 10 pairs of bands 20 to 200 cm⁻¹ apart. PBEsol's wavenumbers lie a mean 1.6% below r²SCAN+rVV10's, and it agrees on the order of 10 of 10 pairs of bands 20 to 200 cm⁻¹ apart.", "positions_Å": "Hf83 2.15 9.02 11.84; Hf89 2.65 12.98 12.18; Hf92 5.20 10.65 12.38; Hf97 -0.74 10.91 12.67; Hf98 5.12 7.07 12.73; O104 3.89 9.12 13.04; O107 1.55 9.65 13.88; Mo109 3.00 9.73 14.85; Cl110 3.54 7.41 15.18; Cl111 -0.93 10.77 15.06; Cl112 5.30 10.49 15.11; Cl113 2.58 12.23 14.73; Cl114 2.45 9.92 17.03"}, "notes": ["The runs after the step had spin. They started from the moments of our DFT code's search for the lowest electronic state, and r²SCAN+rVV10's held the total moment at 1 μB. No other state was tried in VASP.", "No bands were calculated before the step, where the reacting site has only bare atoms.", "Each run's warm-up is at the atoms' fixed density, where VASP warns that the stress and forces aren't correct. Those forces aren't used."], "run_times": ["r²SCAN+rVV10 relaxation in VASP, after a rough warm-up in PBEsol (114 atoms): 3,624 s on 32 vCPUs (AMD EPYC).", "r²SCAN+rVV10 force constants and dipole derivatives by finite differences in VASP, after a rough warm-up in PBEsol, 7 runs (114 atoms): 5,791 to 14,115 s each on 32 vCPUs (AMD EPYC, Intel Xeon).", "rev-vdW-DF2 relaxation in VASP, after a rough warm-up in PBEsol (114 atoms): 2,529 s on 32 vCPUs (AMD EPYC).", "rev-vdW-DF2 force constants and dipole derivatives by finite differences in VASP, after a rough warm-up in PBEsol, 4 runs (114 atoms): 3,600 to 9,985 s each on 32 vCPUs (AMD EPYC, Intel Xeon).", "PBEsol relaxation in VASP, after a rough warm-up in PBEsol (114 atoms): 2,526 s on 32 vCPUs (AMD EPYC).", "PBEsol force constants and dipole derivatives by finite differences in VASP, after a rough warm-up in PBEsol, 4 runs (114 atoms): 2,049 to 6,797 s each on 32 vCPUs (AMD EPYC)."]}